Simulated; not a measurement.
{"material": "amorphous Ti₂₇La₂₆Nb₁₉Te₂₈ oxide", "family": "optical oxide films and glasses", "design": {"base": "Ti", "second": "La", "second_percent": 26, "third": "Te", "third_percent": 28, "fourth": "Nb", "fourth_percent": 19}, "nominal_atomic_percent": {"La": 8.77, "Nb": 6.41, "O": 66.27, "Te": 9.44, "Ti": 9.11}, "method": "One cell of this glass, which learned potentials quenched from the melt and DFT then relaxed. One cell's values scatter about the glass's. Springs kept the hot anions from pairing. So fast a quench leaves more disorder than a real glass has, and the composition may really crystallise or unmix. VASP then calculated the cells in r²SCAN+rVV10 at one k-point, without spin. A cell counts as relaxed if no force is over 0.15 eV/Å. A learned potential proposes how the ions follow a strain or a field, and directions in which it slides are pinned. That can leave one cell's modulus a fifth too high. The moduli are Voigt's averages, an upper bound. Neighbours are counted within 1.32 times the cation's usual distance to its three nearest anions, and their means are over the cations. The mean bond length averages each kind of bond's median. The formation energy is from the elements' crystals and molecules, whose runs had their own cutoff and k-meshes, with no correction. The electrons' responses are plain r²SCAN's. The spectrum is of independent electrons on a finer mesh, with the empty bands raised by HSE06's shift. Tauc's line is fitted where α is 30,000 to 200,000 per cm, and no gap is given where it ends well below the cells' lowest transitions. The index is at 633 nm, from ε∞ in a finite field, with that spectrum's dispersion.", "check_against_measurements": {"summary": "Against measurements on dense films and bulk glasses of oxides and oxynitrides, this method's mean error, and its root-mean-square error in a change, were: density 1% low and 5% (45 cases); Young's modulus 18% low and 21% (29 cases); index 1% high and 3% (34 cases); dielectric constant κ 3% low and 37% (76 cases); Tauc gap 13% low and 23% (31 cases, and 1 with no value). Over amorphous materials of all sorts, they were 1% high and 2% for 50 bond lengths, and 1% high and 13% for 53 coordination numbers. No formation energy or thermal conductivity was compared.", "properties": {"density": {"bar": "met", "least_change_taken_as_resolved": "12%"}, "Young's modulus": {"bar": "missed, with an error in a change of 21% (23% among films), against a bar of 11% and 64% for predicting no change", "least_change_taken_as_resolved": "26%"}, "refractive index": {"bar": "missed, with an error in a change of 4.1% among films, against a bar of 3.5% and 19% for predicting no change", "least_change_taken_as_resolved": "7%"}, "dielectric constant κ": {"bar": "missed, with an error in a change of 37% (45% among films), against a bar of 15% and 90% for predicting no change", "least_change_taken_as_resolved": "57%"}, "Tauc gap": {"bar": "missed, with an error in a change of 23%, against a bar of 9% and 39% for predicting no change", "least_change_taken_as_resolved": "26%"}, "mean bond length": {"bar": "missed, with an error in a change of 2.7% among films, against a bar of 2% and 22% for predicting no change", "least_change_taken_as_resolved": "4%"}, "mean coordination number": {"bar": "missed, with an error in a change of 13% (15% among films), against a bar of 10% and 69% for predicting no change", "least_change_taken_as_resolved": "17%"}}}, "atoms_in_the_cell": {"La": 8, "Nb": 6, "O": 65, "Te": 10, "Ti": 9}, "density_g_per_cm3": 5.157, "youngs_modulus_gpa": 68.851, "mean_coordination": 5.394, "mean_bond_length_angstrom": 2.138, "formation_energy_ev_per_atom": -2.693, "bulk_modulus_gpa": 63.572, "shear_modulus_gpa": 26.09, "failures": [], "structure_from_the_learned_potential": {"cubic_cell_side_angstrom": 11.237, "positions_angstrom": {"La": [[9.885, 5.361, 9.914], [2.558, 7.433, 4.331], [0.279, 8.76, 10.249], [3.843, 11.077, 4.612], [7.588, 0.988, 6.386], [7.787, 4.312, 4.557], [5.634, 1.59, 1.319], [5.611, 7.159, 10.063]], "Nb": [[6.639, 3.481, 9.055], [0.2, 10.104, 2.469], [2.15, 6.139, 0.403], [2.937, 9.528, 7.811], [2.631, 1.599, 7.559], [8.741, 8.642, 8.294]], "O": [[4.516, 6.999, 7.428], [4.874, 7.262, 4.565], [9.989, 2.116, 0.993], [6.236, 2.106, 7.939], [9.522, 5.916, 5.533], [3.872, 1.871, 3.12], [7.219, 10.435, 8.06], [6.167, 10.396, 5.321], [4.686, 8.34, 0.65], [3.187, 1.44, 9.448], [10.397, 0.428, 3.16], [1.515, 10.464, 1.234], [5.392, 4.861, 8.953], [8.802, 8.642, 6.261], [3.698, 5.898, 10.771], [2.246, 10.204, 10.0], [5.599, 10.866, 2.759], [9.764, 2.914, 3.57], [3.305, 9.29, 3.016], [6.54, 10.09, 10.692], [8.006, 0.553, 4.003], [7.226, 7.65, 8.454], [10.52, 9.74, 8.1], [0.404, 8.552, 3.39], [8.248, 5.81, 2.812], [8.43, 3.906, 8.582], [7.41, 2.707, 2.399], [7.637, 8.414, 1.364], [5.49, 4.58, 3.72], [9.005, 9.385, 10.11], [0.918, 6.151, 10.285], [3.403, 6.288, 2.342], [10.054, 6.713, 0.661], [9.461, 1.181, 8.145], [1.884, 8.233, 8.456], [7.595, 5.909, 11.035], [3.204, 1.998, 5.767], [1.618, 11.012, 7.508], [0.36, 4.884, 4.178], [0.577, 1.972, 7.327], [2.967, 4.178, 4.005], [7.954, 0.233, 1.352], [1.955, 7.995, 0.758], [10.408, 0.078, 5.799], [10.973, 4.671, 7.503], [6.601, 2.617, 10.673], [11.22, 0.332, 10.082], [2.67, 3.43, 7.992], [3.889, 11.204, 0.548], [2.068, 5.724, 6.282], [9.938, 7.32, 8.71], [6.047, 2.463, 5.153], [4.689, 9.29, 8.84], [1.578, 4.566, 1.465], [4.053, 0.151, 7.349], [4.309, 3.836, 1.406], [0.233, 7.438, 5.764], [4.45, 4.452, 6.391], [0.988, 2.539, 2.752], [6.848, 5.844, 6.049], [10.568, 2.996, 9.742], [3.111, 9.132, 6.005], [10.082, 9.757, 1.265], [1.414, 11.175, 4.081], [9.152, 2.881, 6.16]], "Te": [[5.076, 5.463, 2.116], [3.397, 5.238, 7.767], [5.713, 10.899, 9.13], [5.903, 7.423, 6.141], [9.719, 1.448, 10.419], [9.764, 7.683, 4.923], [0.164, 1.281, 4.584], [2.246, 0.619, 10.92], [7.058, 10.175, 3.675], [11.02, 4.049, 2.531]], "Ti": [[2.809, 3.26, 2.581], [10.115, 2.989, 7.638], [3.392, 9.326, 1.219], [8.132, 9.848, 0.422], [10.952, 0.123, 7.584], [0.259, 5.502, 5.98], [8.768, 1.606, 2.421], [8.388, 6.688, 1.251], [4.469, 3.297, 4.993]]}}, "structure_relaxed_by_dft": {"cubic_cell_side_angstrom": 11.244, "positions_angstrom": {"La": [[9.929, 5.366, 9.928], [2.536, 7.487, 4.357], [0.308, 8.743, 10.25], [3.832, 11.108, 4.615], [7.542, 1.003, 6.428], [7.774, 4.325, 4.54], [5.618, 1.521, 1.286], [5.652, 7.118, 10.081]], "Nb": [[6.664, 3.487, 9.099], [0.26, 10.126, 2.469], [2.161, 6.107, 0.422], [2.951, 9.56, 7.825], [2.605, 1.609, 7.55], [8.782, 8.64, 8.31]], "O": [[4.525, 7.01, 7.49], [4.83, 7.291, 4.635], [9.918, 2.227, 0.982], [6.199, 2.175, 7.927], [9.556, 5.909, 5.53], [3.616, 1.576, 2.783], [7.257, 10.444, 8.113], [6.172, 10.437, 5.341], [4.732, 8.297, 0.695], [3.093, 1.496, 9.432], [10.366, 0.433, 3.115], [1.547, 10.445, 1.17], [5.457, 4.882, 9.07], [8.841, 8.627, 6.274], [3.759, 5.836, 10.901], [2.222, 10.244, 9.917], [5.606, 10.883, 2.797], [9.746, 2.941, 3.583], [3.285, 9.325, 3.009], [6.583, 10.121, 10.754], [7.979, 0.634, 4.035], [7.262, 7.655, 8.478], [10.518, 9.79, 8.151], [0.396, 8.539, 3.339], [8.4, 5.787, 2.808], [8.461, 3.903, 8.605], [7.356, 2.732, 2.396], [7.697, 8.413, 1.401], [5.459, 4.662, 3.773], [9.036, 9.334, 10.152], [0.98, 6.129, 10.264], [3.35, 6.226, 2.399], [10.133, 6.759, 0.624], [9.468, 1.184, 8.165], [1.889, 8.245, 8.425], [7.673, 5.915, 11.057], [3.244, 2.03, 5.761], [1.597, 11.027, 7.417], [0.41, 4.897, 4.168], [0.536, 1.961, 7.307], [3.01, 3.956, 3.987], [7.959, 0.241, 1.392], [2.004, 7.982, 0.731], [10.347, 0.071, 5.765], [10.992, 4.657, 7.473], [6.642, 2.54, 10.676], [0.042, 0.38, 10.195], [2.61, 3.48, 7.911], [3.942, 11.106, 0.396], [2.079, 5.775, 6.301], [9.996, 7.315, 8.694], [6.001, 2.475, 5.129], [4.722, 9.309, 8.871], [1.556, 4.517, 1.442], [4.009, 0.175, 7.364], [4.332, 3.767, 1.471], [0.227, 7.457, 5.736], [4.482, 4.544, 6.501], [0.899, 2.525, 2.746], [6.863, 5.907, 6.0], [10.599, 3.001, 9.737], [3.121, 9.175, 6.008], [10.108, 9.817, 1.274], [1.347, 11.175, 4.059], [9.112, 2.886, 6.17]], "Te": [[5.023, 5.431, 2.127], [3.306, 5.286, 7.793], [5.768, 10.879, 9.209], [5.881, 7.457, 6.18], [9.759, 1.469, 10.438], [9.762, 7.682, 4.914], [0.087, 1.289, 4.54], [2.252, 0.598, 10.926], [7.084, 10.242, 3.711], [11.008, 4.074, 2.541]], "Ti": [[2.764, 3.118, 2.504], [10.084, 2.991, 7.644], [3.433, 9.311, 1.21], [8.224, 9.841, 0.471], [10.946, 0.127, 7.512], [0.241, 5.504, 5.969], [8.731, 1.649, 2.414], [8.47, 6.698, 1.257], [4.472, 3.407, 5.114]]}}, "run_times": ["melt and quench on the learned potential PET-MAD-S 1.6 (with VASP's single points, to correct its pressure), 6 runs (98 to 101 atoms): 4,878 to 8,306 s each on 4 vCPUs (AMD EPYC, Intel Xeon).", "r²SCAN+rVV10 relaxation in VASP, 6 runs (98 to 101 atoms): 950 to 1,825 s each on 16 vCPUs (AMD EPYC, Intel Xeon).", "r²SCAN response to a field in VASP, 4 runs (98 to 101 atoms): 3,172 to 4,492 s each on 16 vCPUs (AMD EPYC, Intel Xeon).", "r²SCAN response to a field in VASP (again, by damped steps, as the Born charges had missed their sum rule) (101 atoms): 5,274 s on 16 vCPUs (AMD EPYC).", "r²SCAN+rVV10 force constants in VASP, 4 runs (98 to 101 atoms): 859 to 2,793 s each on 16 vCPUs (AMD EPYC, Intel Xeon).", "r²SCAN+rVV10 elastic constants in VASP, 6 runs (98 to 101 atoms): 1,124 to 3,204 s each on 16 vCPUs (AMD EPYC, Intel Xeon).", "HSE06 levels in VASP, 4 runs (98 to 101 atoms): 489 to 554 s each on 16 vCPUs (AMD EPYC).", "r²SCAN optical spectrum in VASP, 4 runs (98 to 101 atoms): 1,246 to 1,586 s each on 16 vCPUs (AMD EPYC)."]}